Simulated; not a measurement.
{"formula": "ScGa", "space_group": "Cmmm", "property": "optical response and colour of a metal", "method": {"name": "r²SCAN", "program": "dft", "known_error": "In our tests on 21 metals, its reflectance near 633 nm missed the measured one by 4 percentage points in the median, but by 19 to 28 in copper, TiN and AuAl₂, and in an earlier test by 38 in VN."}, "notes": ["The spectrum is that of independent particles, without local fields or spin–orbit coupling. The free electrons' damping isn't calculated, but taken as 0.1 eV. The transitions between bands are smeared by 0.1 eV, and their lifetimes, which would smooth peaks and dips, are left out.", "A reflectance is a flat surface's at normal incidence, and the colour is that of its mirror reflection in daylight. They and ε are means over polarisations. The film is free-standing and has that mean ε, and the sunlight is AM1.5G. The sphere is far smaller than the wavelength, and a value for a range is a mean over photon energy. The dip is the lowest clear local minimum from 390 to 750 nm, and its place is only rough.", "These are the figures of the magnetic order that is given, and can change much with that order. The plasma energy and colour can be far off if the moments are false.", "The lowest plasmon is taken as the first energy at which ε₁ rises through zero with an ε₂ under 2, or under 5 if that zero is sharp. The strongest peak of energy loss can lie far higher. Over 8 eV ε₁ often grazes zero, so the plasmon can be many eV wide, and another zero could have counted. Its energy hasn't been tested against measurement."], "caution": "The crystal's structure or ground state is in some doubt; see the notes after the results.", "structure": {"cell": {"a": 6.327, "b": 7.729, "c": 3.044}, "sites": [["Sc", "4i", 0, 0.2246, 0], ["Ga", "4h", 0.2892, 0, 0.5]], "relaxed_in": "r²SCAN", "starting_structure": "a calculated one from the Alexandria database"}, "values": {"unscreened_plasma_energy_of_free_electrons_eV": 3.59, "least_unscreened_plasma_energy_over_polarisations_eV": 3.25, "polarisation_of_plasmon_and_onset": "along c", "lowest_plasmon_eV": 14.34, "interband_onset_eV": null, "reflectance_percent": {"450 nm": 54, "550 nm": 51, "633 nm": 48, "650 nm": 48}, "permittivity_at_633_nm": {"ε1": 7.0, "ε2": 18}, "dip_in_reflectance": {"wavelength_nm": 670, "reflectance_percent": 47}, "interband_ε2": {"0.5 eV": 59, "0.75 eV": 34, "1 eV": 26, "1.25 eV": 20, "1.5 eV": 17, "2 eV": 19, "3 eV": 15, "5 eV": 11}, "colour_CIELAB": {"L*": 76, "a*": -1, "b*": -3, "C*": 3}, "sunlight_absorbed_by_an_opaque_piece_percent": 46, "daylight_through_a_10_nm_film_percent": 21, "width_of_hyperbolic_range_eV": 0.0, "absorption_of_a_small_sphere_in_water_um2_per_um3": {"400 to 700 nm": 13, "700 to 1350 nm": 6.7}, "mean_interband_ε2_from_800_to_2500_nm": 28}, "ground_state": {"method": "r²SCAN", "program": "dft", "energy_above_hull_meV_per_atom": 36, "magnetic_order": "antiferromagnetic"}, "notes_on_the_results": {"notes": ["The free electrons' plasma energy is 3.59 eV (3.3 along a, 3.2 along b and 4.1 along c). The plasmon is given for light polarised along c, where the crystal conducts best. That polarisation's ε₁ first rises through zero at 0.95 eV, but with an ε₂ of 24 that is too damped to count as a plasmon. The lowest zero that is sharp, or has little loss, is the plasmon at 14.34 eV.", "Up to 8 eV, the mean ε₂ of the transitions between bands has local peaks of 21 at 2.3 eV and 12 at 5.3 eV. For light polarised along c, the ε₂ of the transitions between bands is already over 1 at 0.3 eV, the lowest energy that is looked at, so no onset is given. A clear window, in which it stays under 1 just above the plasmon, is looked for only where the plasmon lies under 5 eV.", "At 633 nm, depending on the polarisation, it reflects 48% along a, 45% along b and 51% along c, a contrast of 5 points by the unrounded values.", "The absorption of a small sphere of it in water has no strong, clear peak between 0.5 and 5 eV, but rises to 43 μm² per μm³ by 5 eV. The sphere's plasmon needs ε₁ near −3.5 and a small ε₂.", "From 4.55 eV to 5.93 eV, ε₁ is negative for one polarisation and positive for another, and that is the widest of several such stretches. But to count as hyperbolic it has to be larger in size than ε₂ in both, and no such range is 0.05 eV wide. Within that stretch it comes nearest at 5.00 eV, where ε is 2.0 + 11i along a, 0.92 + 8.9i along b and −2.4 + 13i along c.", "The remaining notes are on the crystal's structure and ground state.", "The crystal lies 36 meV per atom above another structure of this formula, a measured one (COD 2310243) in space group Cmcm.", "DFT often gives a metal weak moments that the real one lacks, so this one's may not be real."]}, "run_times": {"this_property": ["r²SCAN single point with independent-particle optics (8 atoms, 1,440 k-points, 720-point k-mesh for the optics, 114 bands, k·p interpolation between the k-points, spin-polarised): 76 s on 16 vCPUs (AMD EPYC)."]}}